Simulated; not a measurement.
{"formula": "RbCdNpTe3", "space_group": "P2_1/m", "property": "Mössbauer parameters", "of": {"nucleus": "237Np"}, "method": {"name": "r²SCAN+rVV10", "program": "dft", "known_error": "In our tests its isomer shifts missed 6 measured ones by 6 mm/s on average, of a range of 92."}, "notes": ["The parameters are for atoms at rest. They are calculated with harder PAW data than usual. Velocities are for the γ ray of 59.54 keV. The coupling is eQVzz, for the ground level's tabulated quadrupole moment Q of +3886 mb (Stone, IAEA, INDC(NDS)-0833, 2021).", "The isomer shift is against NpAl₂, from the density at the nucleus by a straight line that is fitted to the measured shifts of 6 sites. So few sites, of which only one is in a metal, make the known error itself unsure. The one of Np(VI) was missed by 16 mm/s when it was left out of the fit. We haven't compared this nucleus's calculated couplings with measured ones.", "Spin–orbit coupling is left out, which can move the gradients at and beside Np and Te. In our tests it moved some heavy elements' by next to nothing, and Bi's in Bi₂Se₃ by over half.", "The gradients are those of the magnetic state, whose order, uneven filling of the orbitals or slight distortion can give a site a gradient or an asymmetry that the structure's symmetry forbids.", "The remaining notes are on the crystal's structure and ground state.", "A partly filled 5f shell has several states in r²SCAN, and a calculation can end in one that is up to 0.1 eV per atom above the lowest, with another gap and another ranking of the magnetic orders.", "The ground state's moments on neptunium are the spins alone, without the orbital moments that spin–orbit coupling brings. The real moments on neptunium, and their order, may be quite different, or they may vanish.", "The ground state's two gaps alone don't show whether spin–orbit coupling has inverted the bands.", "With moments on an open 5f shell, the gap in r²SCAN+rVV10 was typically one to two thirds of HSE06's in our tests, both without spin–orbit coupling, which may narrow them.", "With spin–orbit coupling a gap in r²SCAN+rVV10 is usually too narrow, unless the bands are inverted, so it needn't be nearer the real one than the gap without.", "r²SCAN+rVV10 can choose the wrong magnetic order, or give one to a crystal that really has none."], "caution": "The crystal's structure or ground state is in some doubt; see the notes after the results.", "values": {"sites": {"Np": {"isomer_shift_mm_per_s": 24, "quadrupole_coupling_mm_per_s": null}}}, "structure": {"cell": {"a": 9.668, "b": 4.588, "c": 10.7, "beta": 106.95}, "sites": [["Rb", "2e", 0.2142, 0.25, 0.2476], ["Cd", "2e", 0.0843, 0.25, 0.6109], ["Np", "2e", 0.6763, 0.25, 0.1375], ["Te", "2e", 0.0996, 0.25, 0.8744], ["Te", "2e", 0.5363, 0.25, 0.8356], ["Te", "2e", 0.7763, 0.25, 0.4616]], "relaxed_in": "r²SCAN+rVV10", "starting_structure": "a calculated one from the Alexandria database"}, "ground_state": {"method": "r²SCAN+rVV10", "program": "dft", "energy_above_hull_meV_per_atom": 22, "magnetic_order": "ferromagnetic", "kind_of_order_is_decided_in_this_method": false}, "notes_on_the_results": {"notes": ["At Np the calculation gives a quadrupole coupling eQVzz of +14.01 mm/s, from Vzz = +7.16 towards a neighbouring Te and η = 0.90, with Vzz in 10²¹ V/m².", "No quadrupole coupling is given as a value, since the f shell may be partly filled, and this calculation can't be relied on for which of its orbitals are filled.", "No hyperfine field is given, since at Np it usually comes mostly from the 5f electrons' orbital moment, which needs spin–orbit coupling.", "The remaining notes are on the crystal's structure and ground state.", "The magnetic order is undecided, since the lowest states are too close to rank with confidence.", "The gap depends on the order: in r²SCAN+rVV10 and on the same k-points, another state, with opposed spins and no net moment, has a gap that is 0.11 eV wider."]}, "run_times": {"this_property": ["r²SCAN+rVV10 single point with electric field gradients (12 atoms, 84 k-points, spin-polarised, 800 eV cutoff): 9.4 min on 16 vCPUs (Intel Xeon)."]}}